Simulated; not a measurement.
{"formula": "Cr2CoIr8", "space_group": "C2/m", "property": "plasma frequency and Fermi velocity", "method": {"name": "r²SCAN", "program": "The DFT code and BoltzTraP2 26.3.1", "known_error": "In our tests on 28 metals, its plasma frequencies missed the measured ones by 13% in the median and were mostly too high, most of all in the magnets Fe and FeSn, at 1.7 and 2.6 times the measured."}, "notes": ["BoltzTraP2 interpolated the bands from 11242 irreducible k-points. The sums over the Fermi surface are at 300 K, without spin–orbit coupling. The plasma frequency is Drude's, unscreened. All electrons are taken to have one mean free path λ, which isn't calculated. Correlations that make electrons heavier are left out.", "These are the figures of the magnetic order that is given, and can change much with that order.", "The remaining notes are on the crystal's structure and ground state.", "r²SCAN puts the magnetic metals Cr, Fe and Co too low in energy beside many of their compounds, so one that has been made can seem unstable, most of all where that element is among its competing phases.", "r²SCAN can give a metal moments that are too large, or that the real one lacks, and can choose the wrong order."], "values": {"plasma_frequency_eV": 3.0, "rms_fermi_velocity_1e5_m_per_s": 2.54, "resistivity_times_mean_free_path_1e-16_ohm_m2": 15.2, "lowest_plasma_frequency_eV": 2.34, "highest_plasma_frequency_eV": 3.42, "resistivity_times_mean_free_path_along_best_axis_1e-16_ohm_m2": 11.8, "resistivity_times_mean_free_path_along_worst_axis_1e-16_ohm_m2": 22.4}, "structure": {"cell": {"a": 13.678, "b": 3.806, "c": 6.002, "beta": 105.19}, "sites": [["Cr", "4i", 0.2704, 0, 0.3595], ["Co", "2a", 0, 0, 0], ["Ir", "4i", 0.0938, 0, 0.4555], ["Ir", "4i", 0.1816, 0, 0.9068], ["Ir", "4i", 0.3613, 0, 0.8136], ["Ir", "4i", 0.4545, 0, 0.2706]], "relaxed_in": "r²SCAN", "starting_structure": "a calculated one from the Alexandria database"}, "ground_state": {"method": "r²SCAN", "program": "dft", "energy_above_hull_meV_per_atom": 75, "magnetic_order": "antiferromagnetic"}, "notes_on_the_results": {"notes": ["The plasma frequency is 3.42 eV along b, 3.14 at 5° from the normal to the ab plane and 2.34 at 5° from a, with a root mean square of 3.00. On their own k-mesh, these sums have 0.73 states per eV and atom at the Fermi level.", "The resistivity times λ is 11.8 × 10⁻¹⁶ Ω m² along b, 14.5 at 6° from the normal to the ab plane and 22.4 at 6° from a, with a harmonic mean of 15.2."]}, "run_times": {"this_property": ["r²SCAN single point with band energies, 75 runs (22 atoms, 294 k-points, spin-polarised): from 82 s (bands at 160 k-points) to 4.4 min (bands at 281 k-points) on 16 vCPUs, summing to 2.6 h.", "BoltzTraP2, band interpolation and Boltzmann transport, 4 runs (22 atoms): from 4 s (32 bands, 77 irreducible k-points) to 16 s (34 bands, 1,460 irreducible k-points) on 4 vCPUs (AMD EPYC), summing to 32 s.", "BoltzTraP2, band interpolation and Boltzmann transport, 2 runs (22 atoms, 34 bands): 88 s (4,043 irreducible k-points) and 8.1 min (11,242 irreducible k-points) on 32 vCPUs (AMD EPYC).", "Together these used 47 vCPU-hours."]}}